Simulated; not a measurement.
{"formula": "YTiO3", "space_group": "Pnma", "property": "the optical frequencies, with the atoms that move in each", "method": {"name": "lattice dynamics at Γ, starting from the crystal as relaxed in SCAN", "program": "VASP 6.6.1", "run_in": "SCAN", "as_run": ["VASP calculated the vibrations at Γ from displacements in SCAN, for the relaxed crystal, in its magnetic order."], "in_general": "The harmonic frequencies at the zone centre of the primitive cell are calculated in the ground state's own method and magnetic order, for a metal or an insulator. They leave out the longitudinal shift, anharmonicity and the rest of the zone, so they can't show that a crystal is stable. Against 15 or more crystals' measurements, r²SCAN's and HSE06's highest frequency was typically 2 or 3% off, more if soft. Our DFT code gives the force constants, or VASP the forces on displaced atoms, from which our own scripts take them. The scripts impose the crystal's symmetry and the acoustic sum rule, and find the modes."}, "notes": ["VASP calculated the vibrations at Γ from displacements in SCAN, for the relaxed crystal, in its magnetic order."], "structure": {"cell": {"a": 5.703, "b": 7.582, "c": 5.302}, "sites": [["Y", "4c", 0.0754, 0.25, 0.4762], ["Ti", "4a", 0, 0, 0], ["O", "4c", 0.4577, 0.25, 0.622], ["O", "8d", 0.1925, 0.557, 0.6911]], "relaxed_in": "SCAN", "starting_structure": "a measured one from the Crystallography Open Database"}, "values": {"lowest_optical_vibration_at_Γ_in_cm⁻¹": 106, "highest_vibration_at_Γ_without_the_longitudinal_shift_in_cm⁻¹": 617}, "notes_on_the_results": {"notes": ["Optical vibrations at Γ in cm⁻¹, each with the element that has the largest share of its kinetic energy: 106 (77% Y), 136 (74% Y), 140 (92% Y), 146 (91% Y), 149 (73% Y), 156 (94% Y), 168 (78% Y), 169 (88% Y), 173 (48% O), 181 (44% Ti), 197 (73% Ti), 205 (45% Y), 215 (96% Y), 225 (90% Ti), 235 (46% Y), 263 (84% O), 264 (66% Ti), 276 (85% O), 282 (62% O), 301 (89% O), 304 (96% O), 306 (76% Ti), 306 (96% O), 316 (98% O), 317 (99% O), 318 (76% Ti), 322 (70% O), 331 (93% O), 333 (77% Ti), 341 (71% O), 353 (47% Ti), 354 (56% O), 364 (81% O), 364 (59% Ti), 367 (55% Ti), 396 (98% O), 406 (75% O), 407 (97% O), 415 (74% Ti), 437 (82% O), 447 (100% O), 448 (99% O), 477 (89% O), 478 (99% O), 484 (98% O), 489 (90% O), 500 (97% O), 504 (88% O), 508 (100% O), 512 (100% O), 515 (92% O), 522 (95% O), 527 (89% O), 543 (77% O), 544 (100% O), 564 (100% O), 617 (97% O). In a polar crystal these are the transverse frequencies.", "Each element's frequency in cm⁻¹, if one of its atoms moved in every primitive cell, all in step, with the other atoms held, as a root mean square over sites and directions: Y 189, Ti 313 and O 416. The root mean square of all the frequencies at Γ, with the three acoustic ones as zero, is 361 cm⁻¹."]}, "run_times": {"this_calculation": ["VASP, SCAN forces in one displaced cell for Γ phonons, 20 runs (20 atoms, 180 k-points, spin-polarised): 15 to 44 min each on 16 vCPUs, summing to 9.9 h."]}}